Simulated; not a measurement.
{"formula": "Ge3Sb2O9", "space_group": "P6_3/m", "property": "point defect", "of": {"defect": "Ge on Sb's site"}, "method": {"name": "r²SCAN+rVV10 supercell at one k-point, searched from several starting structures in PBEsol, corrected for its size, and set against HSE06's band edges", "program": "VASP 6.6.1, with our DFT code for the band edges and the permittivity, and pydefect 0.10.1 for the correction"}, "notes": ["Charges from +1 to −1 were calculated, in a supercell of 84 atoms whose images lie 9.5 Å apart. There, at one mean-value k-point, away from Γ, VASP relaxed seven defect structures with PBEsol, and then, with r²SCAN+rVV10, the best at each charge that the defect held. A relaxation stops, often at its first step in the second functional, once it is predicted to gain under 4 meV more in the first or 8 meV in the second, and that gain is counted. One that runs out of steps may have up to 50 meV left. The size correction (after Kumagai and Oba) uses a static permittivity of 6.8 to 9.0 by axis.", "Only the nearest neighbours are listed, so longer bonds may be left out.", "The remaining notes are on the crystal's structure and ground state.", "The gap in r²SCAN+rVV10 is typically 20 to 30% too narrow, by our tests."], "caution": "Some of these results are doubtful; see the notes after them.", "structure": {"cell": {"a": 7.061, "c": 9.54}, "sites": [["Ge", "6h", 0.0815, 0.29, 0.25], ["Sb", "4f", "1/3", "2/3", 0.5184], ["O", "6h", 0.2649, 0.1917, 0.25], ["O", "12i", 0.0976, 0.433, 0.0985]], "relaxed_in": "r²SCAN+rVV10", "starting_structure": "a measured one from the Crystallography Open Database"}, "values": {"stable_charges": null, "transition_levels": null, "formation_energy_with_fermi_level_at_valence_band_top_eV": null, "formation_energy_with_fermi_level_in_mid_gap_eV": null}, "ground_state": {"method": "r²SCAN+rVV10", "program": "our DFT code", "energy_above_hull_meV_per_atom": 54, "magnetic_order": "none"}, "notes_on_the_results": {"notes": ["The band edges are HSE06's, by our DFT code, 4.5 eV apart. Aligned by the mean electrostatic potential, HSE06's valence-band top lies 0.50 eV below r²SCAN+rVV10's, and its conduction-band bottom 0.37 eV above r²SCAN+rVV10's, whose gap is 3.60 eV with the supercell's settings. These values leave out spin–orbit coupling, which narrows the ground state's gap by 0.02 eV. Unless it is said below, a deep level stays put while those edges move, so its depth changes by that edge's shift.", "The defect's levels aren't settled, since at a charge of +1 the whole cell rearranged. Started from the same rearrangement, the perfect supercell gains nothing that matters in PBEsol, so the rearrangement is the defect's own, and reaches too far for this cell.", "The study goes on without counting those runs of the defect, so none of the numbers below is settled. That leaves no calculated state at a charge of +1, though one there may be stable. It may lie far lower, so any formation energy below may be far too high, and any charge beyond those that were calculated is a guess. As the Fermi level rises through the gap, the defect's charge goes from 0 to −1. (0/−1) lies 1.77 eV above the valence-band top and 2.70 eV below the conduction-band bottom. A missing state could only deepen the acceptor level.", "At a charge of −1, it has 3 O at 1.96 Å, where Sb had 3 O at 2.00 Å. At a charge of 0, with one unpaired electron and 53% of the atoms' spin on one Ge, it has 3 O at 1.82 Å, where Sb had 3 O at 2.00 Å, and lies 0.4 Å off the site.", "Formation energy, not settled: 1.76 eV with the Fermi level in mid-gap (2.23 eV at the valence-band top and −0.48 eV at the conduction-band bottom), under the conditions of growth that favour the defect most, with chemical potentials, counted from the elements at 0 K, of −0.88 eV for Ge and 0.00 eV for Sb, in equilibrium with elemental Sb, solid GeO₂ from the Materials Project and solid Sb₂O₃ from the Materials Project. Under the conditions that favour it least, it costs 0.12 eV more. Where the energy is below zero, the defect would form until it had moved the Fermi level. These energies put the crystal 54 meV per atom above its competing phases of other formulas, so it is taken as level with them, which narrows the chemical potentials' range or fixes them.", "At a charge of 0 the defect can capture an electron from the conduction-band bottom, which frees 2.70 eV. Its luminescence isn't settled, since its levels aren't, so these numbers are only for information. The atoms then move, by 3.2 amu^½ Å in mass-weighted distance, and give 1.11 eV to phonons, so the emission peaks at 1.60 eV. Of that relaxation, 0.28 eV is the correction for the cell's size, mostly for the ions' polarisation beyond it. The motion and its forces are only those within the cell. By the forces that set off that motion, the phonons' mean energy is 64 meV, and so the Huang–Rhys factor is 17. That makes the band 0.63 eV wide at half its height in the cold, and 0.68 eV at 300 K. The two states' parabolas cross 0.57 eV up, which is the classical barrier to capture without light. Any error in HSE06's gap passes into these energies.", "At a charge of +1 at least one starting structure didn't settle, or rearranged the whole cell, and is left out.", "These further numbers aren't settled. A state at a charge of +1 isn't counted, since the whole cell rearranged. If it is counted, then by r²SCAN+rVV10's own states, at +1, 0 and −1, (+1/0) lies 1.49 eV above the valence-band top."], "on_the_method": {"known_error": "This sort of defect wasn't checked systematically, but donors' levels deeper than 0.1 eV were 0.4 eV from measured ones on average, and anion vacancies' 0.6 eV; formation energies were 0.5 eV off for Schottky and Frenkel pairs, nearly all in halides, and a like calculation of neutral oxygen vacancies was 0.8 eV off."}}, "run_times": {"this_property": ["Our DFT code, r²SCAN single point (28 atoms, 48 k-points): 13 s on 4 vCPUs (AMD EPYC).", "Our DFT code, r²SCAN single point (28 atoms, 108 k-points): 10 s on 16 vCPUs (AMD EPYC).", "Our DFT code, r²SCAN single point with band energies, 3 runs (28 atoms, 48 k-points): from 8 s (bands at 14 k-points) to 14 s (bands at 39 k-points) on 16 vCPUs (AMD EPYC), summing to 31 s.", "Our DFT code, HSE06 single point with band energies (28 atoms, 18 k-points, bands at 1 k-point): 85 s on 16 vCPUs (Intel Xeon).", "Our DFT code, r²SCAN single point with band energies (28 atoms, 48 k-points, bands at 4 k-points): 11 s on 4 vCPUs (AMD EPYC).", "Our DFT code, r²SCAN DFPT Γ-point phonons, permittivity and Born charges with their ground state (28 atoms, 48 k-points, further k-points of its own for the field's response): 7 s on one H100 GPU.", "pydefect, finite-size charge corrections, 9 runs: 2 to 3 s each on 4 vCPUs (AMD EPYC), summing to 23 s.", "Its runs, timed or not, include those on the perfect crystal, and any on an element, but not those behind its hull of competing phases."]}}